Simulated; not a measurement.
{"formula": "Li2CuF5", "space_group": "C2/c", "property": "effective masses", "method": {"name": "r²SCAN without spin–orbit coupling or phonons, as the bare bands' conductivity masses, averaged over each edge's carriers at 300 K", "program": "The DFT code and BoltzTraP2 26.3.1"}, "notes": ["A carrier's mass is the harmonic mean over directions.", "The distance to the next band is the least at one k-point, among the states within 0.1 eV of the edge.", "The moments are held in their order, which a real crystal may have lost at 300 K. Another order, even of nearly the same energy, can halve or double a heavy mass.", "Values are capped at 50 mₑ. A heavier mass is only rough, and the interpolation's noise can make it far too light.", "The remaining notes are on the crystal's structure and ground state.", "r²SCAN can choose the wrong magnetic order, or give one to a crystal that really has none."], "caution": "Some of these results are doubtful; see the notes after them.", "structure": {"cell": {"a": 9.949, "b": 5.015, "c": 6.945, "beta": 112.01}, "sites": [["Li", "8f", 0.1373, 0.4766, 0.2294], ["Cu", "4a", 0, 0, 0], ["F", "4e", 0, 0.8353, 0.25], ["F", "8f", 0.0811, 0.3225, 0.4557], ["F", "8f", 0.183, 0.1442, 0.1431]], "relaxed_in": "r²SCAN", "starting_structure": "a calculated one from the Materials Project"}, "values": {"electron_mass_mₑ": 10, "electron_masses_by_direction_mₑ": {"along c": 3.7, "along b": 38, "normal to the bc plane": "over 50"}, "electron_density_of_states_mass_mₑ": 17, "effective_density_of_conduction_states_at_300_K_per_cm3": 1.7e+21, "distance_to_the_next_conduction_band_of_its_spin_eV": 0.0, "hole_mass_mₑ": 25, "hole_masses_by_direction_mₑ": {"along b": 13, "at 19° from the normal to the bc plane": 22, "at 19° from c": "over 50"}, "hole_density_of_states_mass_mₑ": 16, "effective_density_of_valence_states_at_300_K_per_cm3": 1.6e+21, "distance_to_the_next_valence_band_of_its_spin_eV": 0.0}, "ground_state": {"method": "r²SCAN", "program": "dft", "energy_above_hull_meV_per_atom": 5, "magnetic_order": "antiferromagnetic"}, "notes_on_the_results": {"notes": ["Electrons: 3.74 mₑ along c, 37.7 along b and 7000 normal to the bc plane, with a harmonic mean of 10.2. Their density-of-states mass, with all bands and valleys, is 16.7 mₑ. Two bands of one spin meet at the edge, to within 5 meV.", "Holes: 13.4 mₑ along b, 22.4 at 19° from the normal to the bc plane and 1000 at 19° from c, with a harmonic mean of 25.0. Their density-of-states mass, with all bands and valleys, is 16.3 mₑ. At the edge's own wavevector, the next band of its spin lies 0.09 eV lower. Among the states within 0.1 eV of the edge, that vertical distance falls to zero.", "The gap of these bands, 1.59 eV, is well under HSE06's, 3.74, but HSE06 can overstate the gaps of such compounds, so either may be the nearer.", "The magnetic cell is twice as large as the crystal's primitive cell. That folds the bands, so the next band can be the same one, brought from another wavevector.", "The remaining notes are on the crystal's structure and ground state.", "The crystal's relaxation began in space group P-1 with 16 atoms in the primitive cell, and ended within 0.03 Å of the higher symmetry of space group C2/c.", "Without a U, the gap in r²SCAN of a compound with moments on an open d shell can be several times too narrow."], "on_the_method": {"known_error": "We have no test on magnets or on bands as narrow as its electrons' and holes', whose masses depend strongly on the functional, and whose real carriers often hop as small polarons."}}, "run_times": {"this_property": ["r²SCAN single point with band energies, 8 runs (32 atoms, 144 k-points, spin-polarised): from 34 s (bands at 1 k-point) to 59 s (bands at 160 k-points) on 16 vCPUs, summing to 6.4 min.", "BoltzTraP2, band interpolation and Boltzmann transport (32 atoms, 16 bands, 346 irreducible k-points): 6 s on 4 vCPUs (AMD EPYC).", "Together these used 1.7 vCPU-hours."]}}